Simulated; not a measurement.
{"formula": "Ti4V2C3S3", "space_group": "C2/c", "property": "relaxed structure and formation energy", "method": {"name": "r²SCAN", "program": "dft", "known_error": "On magnetic metals in our tests, it missed measured formation enthalpies by 0.08 eV per atom and volumes by 2% on average. Its competing phases and elements may have used any of our builds. Put on one zero, their energies agreed within 0.13 meV per atom in nine of ten, but about one magnetic run in fifty ended in another state."}, "notes": ["A learned potential took the relaxation's first steps, and DFT finished it. No distortion of lower symmetry was looked for, except any that an order of spins or orbitals brings, so the crystal may be unstable against one.", "The hull is built from a list of measured and predicted phases of these elements, in the same method. Most of those were relaxed by a learned potential and then loosely by DFT, which in a few left the potential's cell as it was.", "In our tests the cohesive energies of 22 transition metals missed by 0.4 eV per atom on average, and a compound carries its elements' errors in proportion.", "The states at the Fermi level are averaged over about 0.1 eV.", "A label such as Ti1 counts that element's sites, in the structure's order.", "Our list of phases has no other structure of this formula, so none was compared."], "caution": "Some of these results are doubtful; see the notes after them.", "values": {"formation_energy_eV_per_atom": -1.236, "energy_above_hull_meV_per_atom": 36, "cohesive_energy_eV_per_atom": 6.22, "band_gap_eV": 0.0, "states_at_fermi_level_per_eV_per_atom": 0.4, "unenhanced_sommerfeld_coefficient_mJ_per_K2_per_mol_of_atoms": 0.93, "density_g_per_cm3": 4.88, "volume_Å3_per_atom": 12.06, "magnetic_order": "antiferromagnetic", "kind_of_order_is_decided_in_this_method": false, "net_moment_μB_per_formula_unit": 0.0, "dimensions_of_bonding": 3, "is_polar": false, "nearest_neighbours_Å": {"V–C": 2.09, "Ti–C": 2.14, "Ti–S": 2.49}, "neighbours": {"Ti1 and Ti2": "3 C at 2.14 Å, 3 S at 2.49 Å, 4 V (1 at 2.79 and 3 at 3.17 to 3.19 Å) and 6 Ti at 2.86 to 3.31 Å [TiC₃S₃ octahedron, angles 81 to 96°]", "V": "3 C at 2.09 Å, 3 S (2 at 2.50 and 1 at 2.51 Å), 1 V at 2.72 Å and 8 Ti (2 at 2.79 and 6 at 3.17 to 3.19 Å) [VC₃S₃ octahedron, angles 76 to 99°]", "C1": "2 V at 2.09 Å and 4 Ti at 2.14 Å", "C2": "2 V at 2.09 Å and 4 Ti at 2.14 Å", "S1 and S2": "4 Ti at 2.49 Å and 2 V at 2.50 to 2.51 Å"}, "lowest_mixture_of_other_formulas": [{"formula": "Ti2CS", "space_group": "P6_3/mmc", "share_of_atoms": 0.667, "formation_energy_eV_per_atom": -1.427, "structure_is_from": "the Materials Project"}, {"formula": "VS", "space_group": "P6_3/mmc", "share_of_atoms": 0.167, "formation_energy_eV_per_atom": -1.319, "structure_is_from": "the Materials Project"}, {"formula": "V6C5", "space_group": "P3_112", "share_of_atoms": 0.153, "formation_energy_eV_per_atom": -0.662, "structure_is_from": "the Materials Project"}, {"formula": "C", "share_of_atoms": 0.014}], "energy_above_that_mixture_meV_per_atom": 36}, "structure": {"cell": {"a": 9.538, "b": 5.508, "c": 11.462, "beta": 106.05}, "sites": [["Ti", "8f", 0.1165, 0.0828, 0.0999], ["Ti", "8f", 0.2164, 0.0831, 0.4], ["V", "8f", 0.0534, 0.4161, 0.9092], ["C", "4c", 0.25, 0.25, 0], ["C", "8f", 0.083, 0.2508, 0.5], ["S", "4e", 0, 0.9072, 0.25], ["S", "8f", 0.1621, 0.4212, 0.2499]], "relaxed_in": "r²SCAN", "before_relaxation": {"source": "a calculated one from the Open Quantum Materials Database", "space_group": "C2/c", "cell": {"a": 9.522, "b": 5.5, "c": 11.489, "beta": 105.93}, "sites": [["Ti", "8f", 0.1167, 0.0819, 0.1003], ["Ti", "8f", 0.2158, 0.0837, 0.3995], ["V", "8f", 0.0546, 0.4151, 0.9091], ["C", "4c", 0.25, 0.25, 0], ["C", "8f", 0.0821, 0.2535, 0.5], ["S", "4e", 0, 0.9064, 0.25], ["S", "8f", 0.1619, 0.4215, 0.2502]]}}, "notes_on_the_results": {"notes": ["Through its 3 C and 3 S, each Ti shares a face with 1 Ti, edges with 5 Ti and 4 V, and corners with 5 Ti (Ti–C/S–Ti 134 to 180°) and 4 V. Through its 3 C and 3 S, V shares a face with 1 V, edges with 8 Ti and 1 V, and corners with 8 Ti and 1 V (V–C–V 180°).", "The formation energy is relative to ω-Ti (lower in r²SCAN than its usual form), bcc V, graphite and orthorhombic S₈.", "The magnetic order is undecided, since the lowest states are too close to rank with confidence. Only some starts reach its moments, and DFT often gives such a metal moments that the real one lacks, so this one's may not be real."]}, "run_times": {"relaxation_and_ground_state": ["The learned potential PET-OMat, first guess at the structure, which DFT may not use (24 atoms): 12 s on 4 vCPUs (AMD EPYC).", "r²SCAN single point (24 atoms, 36 k-points, spin-polarised): 35 s on 4 vCPUs (AMD EPYC).", "r²SCAN single point, 14 runs: from 10 s (24 atoms, 144 k-points, light settings) to 1.9 min (48 atoms, 72 k-points, spin-polarised, light settings) on 16 vCPUs (AMD EPYC), summing to 11 min.", "r²SCAN relaxation, 2 runs (24 atoms, 144 k-points): 27 s (7 steps) and 67 s (spin-polarised, 5 steps) on 16 vCPUs (AMD EPYC).", "r²SCAN single point with band energies (24 atoms, 324 k-points, bands at 219 k-points, spin-polarised): 2.7 min on 16 vCPUs (AMD EPYC).", "Together these used 4.2 vCPU-hours."]}}